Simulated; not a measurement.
{"formula": "CuGa3P2Se2", "space_group": "P-4m2", "property": "electronic permittivity and Born charges", "method": {"name": "HSE06 perturbation theory, with the ions held, on the structure from r²SCAN", "program": "dft", "known_error": "In our tests of HSE06 on 19 crystals without moments, the electronic permittivity was typically 2% from the measured one, and at worst 35% too low."}, "notes": ["The structure's stability wasn't tested in HSE06.", "The remaining notes are on the crystal's structure and ground state.", "r²SCAN puts Cu's and Ag's filled d levels too high, so such a compound's gap is typically 0.6 to 1.1 eV too narrow, and can close."], "caution": "Some of these results are doubtful; see the notes after them.", "values": {"electronic_permittivity": null, "refractive_index": null, "principal_refractive_indices": null, "birefringence": null, "reflectance_below_the_gap": null, "electronic_polarisability_Å3_per_formula_unit": null, "electronic_permittivity_tensor": null, "born_charges_e": null}, "structure": {"cell": {"a": 3.884, "c": 11.142}, "sites": [["Cu", "1a", 0, 0, 0], ["Ga", "1d", 0, 0, 0.5], ["Ga", "2f", 0.5, 0.5, 0.2578], ["P", "2g", 0, 0.5, 0.3783], ["Se", "2g", 0, 0.5, 0.8745]], "relaxed_in": "r²SCAN", "starting_structure": "a calculated one, made by putting other elements into a structure from the Materials Project or the Crystallography Open Database and relaxing it with the learned potential PET-OMat"}, "ground_state": {"method": "r²SCAN", "program": "dft", "energy_above_hull_meV_per_atom": 8, "magnetic_order": "none"}, "notes_on_the_results": {"notes": ["The numbers that follow are only as calculated, and are too unsure to count as results. The response to a field didn't converge with the k-points of our usual mesh, and no finer one was run.", "Electronic permittivity ε∞, with the ions held: 7.84 in the plane of a and b and 7.91 along c, with a mean of 7.86. Well below the gap and above the vibrations, the mean gives a refractive index of 2.804, and the birefringence is 0.012, with the higher index for a field along c.", "Born charges in e, as means over directions: Cu +0.90, Ga1 +2.12, Ga2 +2.45, P −2.18, Se −1.78 (principal values −2.41, −1.71 and −1.22).", "Where the gap without exact exchange is narrow or closed, as it is here, HSE06's electronic permittivity can be far off."]}, "run_times": {"this_property": ["HSE06 single point (8 atoms, 50 k-points): 66 s on 16 vCPUs (Intel Xeon).", "HSE06 DFPT permittivity and Born charges with their ground state (8 atoms, 50 k-points): 5.2 min on 16 vCPUs (AMD EPYC).", "Together these used 1.7 vCPU-hours."]}}